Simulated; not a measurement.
{"material": "amorphous SiO₂/largely crystalline HfO₂ with an oxide layer of 75% V and 25% La", "family": "dipole layers between amorphous silica and largely crystalline hafnia", "design": {"dopant": "La", "codopant": "V", "share": 75}, "added_cations_1e14_per_cm2": {"La": 1.81, "V": 5.44}, "method": "Learned potentials made this structure. NEP89 quenched the two films, and PET-MAD relaxed them, and then, with every mass set to 25 u, melted the middle of the stack at 5000 K, held it at 3200 K for 4.5 ps, cooled it to 1400 K in 9 ps and then to 100 K, and relaxed it. r²SCAN at 500 eV (PAW, Γ point, dipole correction) then relaxed it for up to 12 steps, towards 0.12 eV/Å. Atoms tagged 0 stayed where the potentials put them, and those tagged 2 moved as one body. The undoped stacks' and crystalline oxides' values were calculated beforehand in the DFT code, with the same PAW files. A threshold shift is the vacuum step of a blank, which is the same stack with a layer of HfO₂, less this stack's.", "check_against_measurements": "This method missed its check: for six elements, differences between mean shifts were 0.32 V off, where 0.25 was allowed and predicting no change gives 0.44. That supports a large change's direction, and not its size. The other quantities are unchecked. No measured shift was compared for V.", "limits": "There is no silicon channel, gate metal or fixed charge, and the layer was put at the interface by hand. The potentials have no explicit long-range electrostatics. PET-MAD's energies favour large dipoles more than r²SCAN's do, so it probably exaggerates differences between layers. The slab's free faces can set its gap. The melt's height is fixed by an assumed volume for each oxide, which the added thickness mostly repeats.", "note": "This is one small glass. Its step scatters from glass to glass by 0.6 to 1.2 V, depending on the layer, so only the mean of many is a prediction. A state's shares are as the DFT code divides it among the atoms, and another division would give other shares.", "zero_of_the_shifts": "The blank only adds HfO₂ to HfO₂, which should shift nothing, yet its vacuum step lies 0.26 ± 0.05 V from that of the stack with no layer, for an unknown cause. So the zero of these shifts is unsure by about that much, and those from the blank were mostly more negative than the measured ones.", "threshold_shift_of_all_cells_V": {"mean": -0.343, "standard_error": 0.073, "cells": 127, "mean_from_the_stack_with_no_layer": -0.077}, "r2SCAN": {"vacuum_step_hafnia_less_silica_eV": 0.902, "slab_gap_eV": 0.559, "highest_filled_state_shares": {"O": 0.96, "Si": 0.0, "Hf": 0.04, "V": 0.0, "La": 0.0}, "lowest_empty_state_shares": {"O": 0.26, "Si": 0.01, "Hf": 0.0, "V": 0.71, "La": 0.01}, "threshold_shift_V": -2.191, "largest_force_left_eV_per_angstrom": 0.109, "dopants": {"La": {"effective_coordination_number": 4.89, "oxygen_bond_angstrom": 2.42, "share_of_its_oxygens_on_Si": 0.18, "share_of_its_oxygens_on_Hf": 0.55}, "V": {"effective_coordination_number": 3.91, "oxygen_bond_angstrom": 1.717, "share_of_its_oxygens_on_Si": 0.14, "share_of_its_oxygens_on_Hf": 0.59}}, "Si_O_Si_bridges": 44, "oxygens_on_one_Si": 8, "O_O_bonds": 0}, "structure_from_the_learned_potentials": {"cell_angstrom": [10.5, 10.5, 30.0], "elements": "O O O Si O Si Si Si Si O O O Si O O Si O O Si O Si O O Si O Si O Si O Si O O O O O Si O O Si O Si O O O O O O Si O O O O O O O Si O Si Si Si Si O Si O O O O O Si O O O O Hf O Hf Hf O O O O O O O O O Hf Hf O O O Hf O Hf O O O O Hf O Hf O O O Hf O Hf Hf O O O O Hf Hf Hf O Hf Hf O Hf O O O Hf Hf Hf O O O Hf O Hf O O O O O O O O Hf O O O O O O O O O O O V V O O O V O V O V O O La O O La V O", "tags": "10100111100101111100001100001000111111010101001000010001111010110101010022122122122221112121112222212211211121221221111211112212122111212111122211111111111111111111111111", "positions_angstrom": [[2.927, 5.342, 10.176], [8.64, 5.703, 7.613], [2.534, 9.945, 9.213], [5.654, 4.928, 6.803], [6.681, 10.021, 8.912], [5.877, 0.961, 9.231], [0.633, 3.807, 11.929], [2.084, 5.844, 13.594], [1.66, 4.835, 9.305], [6.353, 4.644, 8.249], [8.553, 8.902, 7.494], [0.747, 2.182, 12.183], [1.719, 0.686, 8.594], [8.922, 1.67, 11.482], [5.362, 6.365, 16.261], [7.376, 2.169, 11.55], [4.587, 0.872, 10.199], [0.025, 10.054, 11.658], [2.967, 1.622, 6.024], [2.766, 3.223, 5.713], [8.082, 9.222, 8.992], [2.188, 3.916, 8.082], [8.637, 8.144, 10.148], [10.415, 1.128, 11.185], [8.873, 7.211, 5.465], [7.969, 4.474, 8.459], [9.904, 9.843, 5.453], [2.728, 4.519, 6.667], [9.753, 4.545, 12.271], [0.227, 0.651, 5.994], [0.451, 7.987, 6.835], [4.494, 1.259, 5.531], [7.721, 6.28, 11.948], [9.325, 10.264, 9.512], [8.496, 4.64, 9.951], [2.4, 8.375, 9.407], [1.057, 1.324, 9.956], [5.694, 8.041, 12.739], [8.563, 2.838, 6.072], [3.144, 9.322, 12.446], [8.208, 5.837, 6.042], [6.886, 1.954, 10.04], [2.876, 1.287, 7.619], [1.174, 8.639, 18.6], [8.455, 3.114, 7.685], [5.592, 3.574, 5.937], [2.665, 5.518, 15.033], [9.53, 8.482, 6.281], [0.432, 0.506, 7.61], [6.58, 5.996, 5.994], [1.726, 0.815, 5.332], [0.851, 8.241, 9.98], [4.114, 5.325, 6.928], [0.811, 6.047, 8.621], [7.326, 1.817, 5.656], [6.2, 6.496, 12.449], [1.884, 0.756, 14.167], [10.027, 9.068, 10.422], [3.711, 6.399, 11.09], [1.43, 6.865, 7.369], [6.141, 1.092, 14.224], [1.761, 5.754, 6.218], [8.344, 4.85, 11.542], [0.784, 3.984, 10.327], [8.563, 4.352, 5.386], [5.26, 5.978, 11.225], [5.712, 1.647, 7.77], [3.539, 7.843, 10.397], [5.797, 2.002, 6.199], [7.311, 3.71, 12.015], [2.737, 7.598, 7.999], [9.898, 2.016, 5.69], [8.322, 2.988, 22.854], [9.796, 9.987, 24.239], [8.422, 4.87, 18.504], [9.798, 2.987, 24.239], [1.958, 8.237, 23.136], [2.018, 8.224, 21.01], [0.592, 4.735, 24.607], [3.072, 6.487, 22.851], [3.704, 8.215, 14.937], [5.792, 6.489, 22.657], [8.65, 1.239, 24.667], [3.399, 4.737, 24.665], [8.32, 6.49, 22.855], [4.807, 1.069, 17.996], [7.371, 3.056, 19.955], [0.855, 2.852, 20.213], [0.591, 8.238, 24.61], [7.136, 4.841, 20.988], [5.791, 9.988, 22.658], [9.796, 6.886, 15.012], [7.324, 2.37, 18.048], [6.087, 6.472, 20.592], [0.545, 2.987, 22.651], [5.84, 1.237, 24.614], [3.074, 2.988, 22.851], [8.651, 8.24, 24.668], [4.545, 2.986, 24.241], [1.622, 1.24, 21.137], [7.209, 1.239, 23.143], [3.398, 1.238, 24.664], [3.706, 3.82, 17.249], [3.119, 10.057, 19.525], [7.21, 4.738, 23.141], [10.245, 0.689, 16.258], [2.776, 7.674, 19.228], [10.166, 9.708, 17.909], [0.542, 9.986, 22.652], [2.456, 5.943, 18.23], [0.543, 6.488, 22.652], [8.652, 4.74, 24.667], [1.852, 4.718, 16.68], [7.207, 8.239, 23.144], [1.961, 4.736, 23.136], [7.53, 0.503, 14.749], [5.503, 2.842, 17.19], [8.052, 9.331, 15.663], [2.943, 2.331, 19.343], [4.542, 9.987, 24.242], [6.639, 6.945, 18.717], [9.299, 7.54, 18.643], [0.704, 0.758, 18.833], [3.483, 4.412, 19.302], [1.96, 1.238, 23.135], [9.796, 6.488, 24.239], [4.121, 8.3, 17.835], [5.84, 4.737, 24.611], [0.982, 3.67, 18.308], [4.543, 6.486, 24.241], [5.795, 2.987, 22.657], [7.679, 9.899, 19.926], [9.582, 9.753, 20.103], [5.93, 5.68, 13.823], [3.398, 8.237, 24.663], [6.974, 8.298, 20.927], [0.591, 1.238, 24.607], [7.926, 6.81, 16.354], [4.191, 6.257, 20.093], [7.204, 1.167, 20.734], [1.07, 9.961, 20.525], [3.07, 9.988, 22.852], [8.32, 9.988, 22.855], [5.839, 8.237, 24.616], [9.376, 2.854, 19.858], [8.363, 8.122, 14.196], [8.449, 5.32, 14.472], [6.095, 8.943, 16.02], [5.437, 3.754, 19.189], [1.177, 2.924, 15.717], [2.505, 0.638, 16.804], [8.079, 9.883, 17.893], [4.339, 8.882, 13.489], [6.993, 5.551, 15.257], [9.958, 8.591, 16.166], [2.058, 4.39, 20.78], [4.904, 0.0, 13.831], [1.335, 1.218, 15.661], [6.363, 1.513, 12.641], [3.19, 0.877, 18.477], [0.744, 6.73, 13.668], [4.815, 7.909, 16.357], [0.009, 5.455, 16.297], [3.178, 6.572, 12.614], [9.471, 3.13, 17.278], [5.446, 2.085, 15.249], [6.832, 4.159, 16.14], [3.269, 1.054, 12.028], [8.172, 6.493, 18.106], [1.836, 4.411, 12.795]]}, "structure_after_r2SCAN": {"cell_angstrom": [10.5, 10.5, 30.0], "elements": "O O O Si O Si Si Si Si O O O Si O O Si O O Si O Si O O Si O Si O Si O Si O O O O O Si O O Si O Si O O O O O O Si O O O O O O O Si O Si Si Si Si O Si O O O O O Si O O O O Hf O Hf Hf O O O O O O O O O Hf Hf O O O Hf O Hf O O O O Hf O Hf O O O Hf O Hf Hf O O O O Hf Hf Hf O Hf Hf O Hf O O O Hf Hf Hf O O O Hf O Hf O O O O O O O O Hf O O O O O O O O O O O V V O O O V O V O V O O La O O La V O", "tags": "10100111100101111100001100001000111111010101001000010001111010110101010022122122122221112121112222212211211121221221111211112212122111212111122211111111111111111111111111", "positions_angstrom": [[2.993, 5.348, 10.157], [8.64, 5.703, 7.613], [2.537, 9.93, 9.176], [5.654, 4.928, 6.803], [6.681, 10.021, 8.912], [5.889, 0.96, 9.237], [0.744, 3.747, 11.938], [2.307, 5.678, 13.65], [1.698, 4.849, 9.313], [6.353, 4.644, 8.249], [8.553, 8.902, 7.494], [0.823, 2.128, 12.209], [1.719, 0.686, 8.594], [9.006, 1.663, 11.427], [5.727, 6.331, 16.241], [7.465, 2.133, 11.525], [4.619, 0.854, 10.22], [0.023, 10.016, 11.659], [2.967, 1.622, 6.024], [2.766, 3.223, 5.713], [8.082, 9.222, 8.992], [2.188, 3.916, 8.082], [8.629, 8.14, 10.147], [10.493, 1.098, 11.211], [8.873, 7.211, 5.465], [7.969, 4.474, 8.459], [9.904, 9.843, 5.453], [2.728, 4.519, 6.667], [9.863, 4.497, 12.249], [0.227, 0.651, 5.994], [0.451, 7.987, 6.835], [4.494, 1.259, 5.531], [7.84, 6.231, 11.943], [9.338, 10.24, 9.485], [8.541, 4.605, 9.936], [2.413, 8.369, 9.42], [1.049, 1.301, 9.943], [5.898, 7.962, 12.796], [8.563, 2.838, 6.072], [3.38, 9.266, 12.555], [8.208, 5.837, 6.042], [6.918, 1.944, 10.031], [2.876, 1.287, 7.619], [1.595, 8.316, 18.724], [8.455, 3.114, 7.685], [5.592, 3.574, 5.937], [2.94, 5.261, 15.044], [9.53, 8.482, 6.281], [0.432, 0.506, 7.61], [6.58, 5.996, 5.994], [1.726, 0.815, 5.332], [0.86, 8.228, 9.985], [4.114, 5.325, 6.928], [0.811, 6.047, 8.621], [7.326, 1.817, 5.656], [6.322, 6.402, 12.475], [2.081, 0.653, 14.096], [10.028, 9.052, 10.413], [3.799, 6.382, 11.097], [1.43, 6.865, 7.369], [6.449, 0.99, 14.236], [1.761, 5.754, 6.218], [8.446, 4.8, 11.541], [0.879, 3.952, 10.339], [8.563, 4.352, 5.386], [5.362, 5.98, 11.211], [5.712, 1.647, 7.77], [3.544, 7.832, 10.422], [5.797, 2.002, 6.199], [7.401, 3.666, 12.008], [2.737, 7.598, 7.999], [9.898, 2.016, 5.69], [8.83, 2.642, 22.929], [10.304, 9.641, 24.313], [8.798, 4.67, 18.556], [10.305, 2.641, 24.313], [2.466, 7.891, 23.21], [2.548, 7.926, 21.086], [1.099, 4.389, 24.681], [3.579, 6.141, 22.926], [4.022, 8.156, 15.059], [6.3, 6.143, 22.732], [9.158, 0.892, 24.742], [3.907, 4.391, 24.74], [8.828, 6.144, 22.93], [4.91, 0.859, 17.846], [7.723, 2.693, 20.073], [1.256, 2.598, 20.385], [1.099, 7.892, 24.684], [7.582, 4.497, 21.046], [6.299, 9.641, 22.732], [10.054, 6.67, 15.124], [7.646, 2.136, 18.119], [6.525, 6.126, 20.693], [1.053, 2.64, 22.725], [6.347, 0.89, 24.689], [3.581, 2.641, 22.925], [9.159, 7.893, 24.742], [5.053, 2.64, 24.316], [2.019, 0.934, 21.199], [7.716, 0.892, 23.217], [3.906, 0.892, 24.739], [4.049, 3.625, 17.315], [3.512, 9.83, 19.578], [7.718, 4.392, 23.216], [10.43, 0.37, 16.232], [3.261, 7.412, 19.298], [10.597, 9.375, 18.008], [1.05, 9.64, 22.726], [2.845, 5.73, 18.284], [1.051, 6.142, 22.727], [9.16, 4.394, 24.741], [2.192, 4.508, 16.77], [7.714, 7.892, 23.219], [2.468, 4.389, 23.21], [7.869, 0.409, 14.651], [5.813, 2.595, 17.288], [8.548, 9.358, 15.72], [3.263, 2.078, 19.415], [5.05, 9.64, 24.316], [6.974, 6.647, 18.781], [9.602, 7.364, 18.76], [1.276, 0.449, 18.792], [3.842, 4.167, 19.374], [2.467, 0.891, 23.209], [10.304, 6.142, 24.313], [4.612, 8.144, 17.943], [6.348, 4.39, 24.686], [1.373, 3.488, 18.455], [5.051, 6.14, 24.316], [6.302, 2.64, 22.731], [8.154, 9.537, 20.024], [10.07, 9.551, 20.152], [6.126, 5.553, 13.833], [3.906, 7.891, 24.738], [7.484, 7.912, 21.002], [1.098, 0.892, 24.681], [8.247, 6.566, 16.418], [4.62, 5.976, 20.147], [7.653, 0.799, 20.806], [1.542, 9.629, 20.628], [3.578, 9.641, 22.926], [8.827, 9.642, 22.929], [6.346, 7.891, 24.691], [9.757, 2.552, 19.913], [8.756, 8.067, 14.322], [8.661, 5.185, 14.475], [6.558, 8.891, 16.074], [5.761, 3.428, 19.298], [1.481, 2.634, 15.905], [2.702, 0.262, 16.7], [8.506, 9.668, 17.99], [4.585, 8.816, 13.582], [7.211, 5.392, 15.296], [10.359, 8.311, 16.293], [2.489, 4.115, 20.901], [5.182, -0.091, 13.921], [1.546, 0.941, 15.665], [6.511, 1.431, 12.635], [3.328, 0.627, 18.508], [0.985, 6.572, 13.76], [5.246, 7.894, 16.411], [0.329, 5.196, 16.352], [3.339, 6.462, 12.646], [9.852, 2.917, 17.443], [5.792, 1.975, 15.281], [7.044, 4.026, 16.198], [3.502, 1.046, 12.218], [8.509, 6.279, 18.163], [1.98, 4.292, 12.792]]}, "run_times": ["melt and quench of 2 cells with the learned potential PET-MAD, 64 runs (170 atoms): 3,049 to 9,246 s each on 4 vCPUs (AMD EPYC).", "r²SCAN relaxation, 128 runs (170 atoms): 120 to 1,245 s each on 16 vCPUs (AMD EPYC, Intel Xeon).", "HSE06 single point, 4 runs (170 atoms): 857 to 1,393 s each on 16 vCPUs (AMD EPYC, Intel Xeon)."]}